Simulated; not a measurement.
{"formula": "BaLa4Se6", "space_group": "Cmcm", "property": "band gap", "method": {"name": "HSE06, without phonons or spin–orbit coupling", "program": "dft", "known_error": "In our tests HSE06 closed several narrow gaps, of up to 0.3 eV, and an optical one of 0.75 eV. A zero can also be false where the real crystal has a lower symmetry."}, "notes": ["The calculation keeps the crystal's symmetry, so it could miss a gap that needs orbitals or charges to order, or atoms to pair."], "structure": {"cell": {"a": 4.335, "b": 14.229, "c": 21.905}, "sites": [["Ba", "4c", 0, 0.1605, 0.25], ["La", "8f", 0, 0.0934, 0.6292], ["La", "8f", 0, 0.3617, 0.5407], ["Se", "4a", 0, 0, 0], ["Se", "4c", 0, 0.8251, 0.25], ["Se", "8f", 0, 0.2692, 0.0884], ["Se", "8f", 0, 0.4565, 0.6618]], "relaxed_in": "r²SCAN+rVV10", "starting_structure": "a calculated one from the Alexandria database"}, "values": {"band_gap_eV": 0.0}, "ground_state": {"method": "r²SCAN+rVV10", "program": "dft", "energy_above_hull_meV_per_atom": 36, "band_gap_eV": 0.0, "magnetic_order": "none"}, "run_times": {"this_property": ["HSE06 single point with band energies (22 atoms, 20 k-points, bands at 8 k-points): 1.7 min on 32 vCPUs (Intel Xeon)."]}}